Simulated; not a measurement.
{"formula": "Y2PtSb", "space_group": "Amm2", "property": "orbital make-up of the electronic states", "method": {"name": "r²SCAN+rVV10, with Löwdin's projections of the states", "program": "our DFT code", "known_error": "In our tests on 61 crystals, our DFT code and VASP agreed within 0.05 eV on a centre and 1 point on a share nine times in ten, but another choice of orbitals often changes a share by 10 to 60% of itself, and typically moves a centre by 0.1 eV, or by 0.3 for an early metal's d and 0.7 for a metal's p."}, "notes": ["Our DFT code projects the states on free atoms' orbitals, made orthogonal by Löwdin's method, and our own script averages over energy, so counts and shares are approximate.", "A shell's centre is the mean energy of the middle 80% of its filled states, over all its element's atoms, and its marks are the means around their 10% and 90% points. Its count includes its share of the bonds, so a formally empty shell has one too.", "Energies are from the Fermi level, and states are counted down to −12 eV, or −17 for Y 4d, Sb 5s and Sb 5p. A shell may have gaps between its marks, so its centre is a mean and needn't be a level. Weight in a distant band can pull a mark far out, and the centre too.", "Densities of states are of both spins, and are converged to about 5%, except beside narrow peaks and in dips. Those at the Fermi level are averaged over about 0.1 eV, so beside a steep edge they take in its tail.", "The rest of the states lies in shells that aren't named, such as most elements' outer s, or in no orbital, as between the atoms. Most metals' empty p shells aren't projected on, so their neighbours' counts and shares take in part of that weight.", "The d shell of Y is wide enough to take in part of the neighbours' states, so its weight in the filled states and at the Fermi level can be too high.", "These states are calculated without spin–orbit coupling, which would split Pt 5d and Sb 5p."], "structure": {"cell": {"a": 4.277, "b": 4.125, "c": 11.169}, "sites": [["Y", "2a", 0, 0, 0], ["Y", "2b", 0.5, 0, 0.2871], ["Pt", "2a", 0, 0, 0.7466], ["Sb", "2b", 0.5, 0, 0.5703]], "relaxed_in": "r²SCAN+rVV10", "starting_structure": "a calculated one from the Alexandria database"}, "values": {"filled_shells": {"Y 4d": {"electrons_per_atom": 2.0, "centre_eV": -2.73, "lower_mark_eV": -6.4, "upper_mark_eV": -0.6}, "Pt 5d": {"electrons_per_atom": 9.0, "centre_eV": -3.48, "lower_mark_eV": -4.4, "upper_mark_eV": -2.3}, "Sb 5s": {"electrons_per_atom": 1.5, "centre_eV": -10.31, "lower_mark_eV": -10.8, "upper_mark_eV": -7.4}, "Sb 5p": {"electrons_per_atom": 3.8, "centre_eV": -3.39, "lower_mark_eV": -5.3, "upper_mark_eV": -1.4}}, "states_at_the_fermi_level_per_eV_per_atom": 0.38, "mean_states_per_eV_per_atom_in_ranges_from_the_fermi_level": {"−1.5 to 0 eV": 0.39, "−0.3 to 0 eV": 0.37, "0 to 0.3 eV": 0.48, "0 to 1.5 eV": 0.69}, "shares_at_the_fermi_level_percent": {"Y 4d": 67, "Pt 5d": 8, "Sb 5p": 5, "the rest": 20}, "states_at_the_fermi_level_per_eV_per_atom_of_its_element": {"Y 4d": 0.52, "Pt 5d": 0.12, "Sb 5s": 0.005, "Sb 5p": 0.071}}, "ground_state": {"method": "r²SCAN+rVV10", "program": "our DFT code", "energy_above_hull_meV_per_atom": 93, "magnetic_order": "none"}, "notes_on_the_results": {"notes": ["Within 1.5 eV of the Fermi level the density of states, per eV and atom and averaged over about 0.1 eV, is highest (1.04) at +0.50 eV. Within 1.5 eV of the Fermi level it is lowest (0.18) at −0.95 eV."]}, "run_times": {"this_property": ["Our DFT code, r²SCAN+rVV10 single point with density of states (4 atoms, 648 k-points, 4,335-point k-mesh for the density of states): 40 s on 16 vCPUs (Intel Xeon)."]}}